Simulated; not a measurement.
{"formula": "MgRu3Si2", "space_group": "P4/mmm", "property": "band gap", "method": {"name": "HSE06, without phonons or spin–orbit coupling", "program": "dft", "known_error": "In our tests HSE06 closed several narrow gaps, of up to 0.3 eV, and an optical one of 0.75 eV. A zero can also be false where the real crystal has a lower symmetry."}, "structure": {"cell": {"a": 2.942, "c": 9.137}, "sites": [["Mg", "1a", 0, 0, 0], ["Ru", "1d", 0.5, 0.5, 0.5], ["Ru", "2h", 0.5, 0.5, 0.1942], ["Si", "2g", 0, 0, 0.3339]], "relaxed_in": "r²SCAN", "starting_structure": "a calculated one from the Alexandria database"}, "values": {"band_gap_eV": 0.0}, "ground_state": {"method": "r²SCAN", "program": "dft", "energy_above_hull_meV_per_atom": 33, "band_gap_eV": 0.0, "magnetic_order": "none"}, "run_times": {"this_property": ["HSE06 single point with band energies (6 atoms, 243 k-points, bands at 12 k-points): 1.8 min on 16 vCPUs (AMD EPYC)."]}}